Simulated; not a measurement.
{"formula": "Cr5S4", "space_group": "I4/m", "property": "orbital make-up of the electronic states", "method": {"name": "r²SCAN, with Löwdin's projections of the states", "program": "our DFT code", "known_error": "In our tests on 61 crystals, our DFT code and VASP agreed within 0.05 eV on a centre and 1 point on a share nine times in ten, but another choice of orbitals often changes a share by 10 to 60% of itself, and typically moves a centre by 0.1 eV, or by 0.3 for an early metal's d and 0.7 for a metal's p."}, "notes": ["Our DFT code projects the states on free atoms' orbitals, made orthogonal by Löwdin's method, and our own script averages over energy, so counts and shares are approximate.", "A shell's centre is the mean energy of the middle 80% of its filled states, over all its element's atoms, and its marks are the means around their 10% and 90% points. Its count includes its share of the bonds, so a formally empty shell has one too.", "Energies are from the Fermi level, and states are counted down to −17 eV. A shell may have gaps between its marks, so its centre is a mean and needn't be a level. Weight in a distant band can pull a mark far out, and the centre too.", "Densities of states are of both spins, and are converged to about 5%, except beside narrow peaks and in dips. Those at the Fermi level are averaged over about 0.1 eV, so beside a steep edge they take in its tail.", "The rest of the states lies in shells that aren't named, such as most elements' outer s, or in no orbital, as between the atoms. Most metals' empty p shells aren't projected on, so their neighbours' counts and shares take in part of that weight.", "The remaining notes are on the crystal's structure and ground state.", "r²SCAN can give a metal moments that are too large, or that the real one lacks, and can choose the wrong order.", "r²SCAN's large moments on Cr made several metals' volumes over 5% too large in our tests.", "r²SCAN puts the magnetic metals Cr, Fe and Co too low in energy beside many of their compounds, so this crystal's energy above the hull may be too high."], "values": {"filled_shells": {"Cr 3d": {"electrons_per_atom": 5.0, "centre_eV": -2.52, "lower_mark_eV": -5.8, "upper_mark_eV": -0.8}, "S 3p": {"electrons_per_atom": 4.7, "centre_eV": -5.27, "lower_mark_eV": -6.9, "upper_mark_eV": -2.7}}, "states_at_the_fermi_level_per_eV_per_atom": 0.57, "mean_states_per_eV_per_atom_in_ranges_from_the_fermi_level": {"−1.5 to 0 eV": 0.56, "−0.3 to 0 eV": 0.36, "0 to 0.3 eV": 0.38, "0 to 1.5 eV": 0.51}, "shares_at_the_fermi_level_percent": {"Cr 3d": 70, "S 3p": 21, "the rest": 9}, "states_at_the_fermi_level_per_eV_per_atom_of_its_element": {"Cr 3d": 0.72, "S 3p": 0.27}}, "structure": {"cell": {"a": 9.192, "c": 3.505}, "sites": [["Cr", "2a", 0, 0, 0], ["Cr", "8h", 0.2954, 0.3795, 0], ["S", "8h", 0.0627, 0.2548, 0]], "relaxed_in": "r²SCAN", "starting_structure": "a calculated one from the Open Quantum Materials Database"}, "ground_state": {"method": "r²SCAN", "program": "our DFT code", "energy_above_hull_meV_per_atom": 65, "magnetic_order": "antiferromagnetic"}, "notes_on_the_results": {"notes": ["Within 1.5 eV of the Fermi level the density of states, per eV and atom and averaged over about 0.1 eV, is highest (1.30) at the lower end of that range. Within 1.5 eV of the Fermi level it is lowest (0.23) at +0.25 eV."]}, "run_times": {"this_property": ["Our DFT code, r²SCAN single point with density of states (18 atoms, 160 k-points, 931-point k-mesh for the density of states, spin-polarised): 45 s on 16 vCPUs (AMD EPYC)."]}}